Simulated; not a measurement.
{"formula": "SrZnO2", "space_group": "R-3m", "property": "refractive index and optical absorption", "method": {"name": "r²SCAN by independent particles, moved to HSE06's gap, without excitons, local fields, phonons or spin–orbit coupling", "program": "dft", "known_error": "In our tests on 54 crystals with direct gaps over 1.2 eV, it missed the refractive index measured below the gap by 3% on average, while Abbe numbers were about a quarter too high, and absorption near the edge was often only half the measured."}, "notes": ["The onsets share the error of HSE06's gap. In our tests on 31 oxides and halides of Zn, Cd, Ga, In, Ge, Sn or Sb, HSE06's gap was nearly always narrower than the measured one, by 0.55 eV on average.", "Coordinates of k are in the reciprocal axes of the conventional cell.", "The remaining notes are on the crystal's structure and ground state.", "The gap in r²SCAN is typically 20 to 30% too narrow, by our tests."], "values": {"refractive_index_at_long_wavelengths": 1.76, "electronic_permittivity": 3.11, "refractive_index_at_589_nm": 1.8, "refractive_index_at_589_nm_by_polarisation": {"across c": 1.74, "along c": 1.92}, "birefringence_at_long_wavelengths": 0.163, "birefringence_at_589_nm": 0.179, "abbe_number": 27, "onset_of_direct_absorption_at_1_per_μm_eV": 4.5, "onset_above_band_gap_eV": 0.63, "onset_of_direct_absorption_at_10_per_μm_eV": 4.96, "direct_absorption_at_589_nm_per_μm": 0, "efficiency_of_an_ideal_solar_cell_0.5_μm_thick_by_direct_absorption_percent": 0.0}, "structure": {"cell": {"a": 3.812, "c": 17.878}, "sites": [["Sr", "3a", 0, 0, 0], ["Zn", "3b", 0, 0, 0.5], ["O", "6c", 0, 0, 0.4026]], "relaxed_in": "r²SCAN", "starting_structure": "a calculated one from the Open Quantum Materials Database"}, "ground_state": {"method": "r²SCAN", "program": "dft", "energy_above_hull_meV_per_atom": 138, "magnetic_order": "none"}, "notes_on_the_results": {"notes": ["Every transition is moved up by 1.05 eV, which makes the least direct gap 4.50 eV, as in HSE06. The band gap in HSE06 is 3.87 eV, and without phonons nothing is absorbed between the two.", "The transition across r²SCAN's least direct gap, at a point near k = (0.03, 0, 0.33), is weak: its Kane energy 2|p|²/m is 0.80 eV, as a mean over polarisations (1.2 across c and 0.00 along c). The first transition at that point whose mean Kane energy is 1 eV or more lies 1.25 eV higher.", "Some polarisation reaches 1 per μm at 4.50 eV, and at 4.74 eV all of them do, a spread of 0.25 eV. By axis, it is first reached at 4.50 eV across c and 4.74 eV along c.", "Up to 11 eV, the mean ε₂, smoothed, has 5 peaks, of which the lowest in energy and the most prominent are 3.3 at 6.0 eV, 4.8 at 7.7 eV, 3.2 at 8.7 eV and 3.2 at 9.8 eV.", "The remaining notes are on the crystal's structure and ground state.", "The crystal lies 138 meV per atom above another structure of this formula, a measured one (COD 1540012) in space group Pnma."]}, "run_times": {"this_property": ["HSE06 single point with band energies (4 atoms, 108 k-points, bands at 4 k-points): 9 s on 16 vCPUs (AMD EPYC).", "r²SCAN single point with independent-particle optics, 2 runs (4 atoms, 256 k-points): 6 s (1 k-point for the optics, 13 empty bands) and 40 s (21 empty bands) on 4 vCPUs (AMD EPYC).", "Together these used 5.5 vCPU-minutes."]}}